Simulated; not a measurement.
{"formula": "(C4H4N2)(C6H2O2F4)", "space_group": "P-1", "property": "electric field gradients and quadrupole couplings", "method": {"name": "r²SCAN+rVV10", "program": "dft", "known_error": "In our tests on 74 crystals, 83 quadrupole couplings of various elements lay typically 10% from the measured ones, and within 25% four times in five, though small ones can be far off."}, "notes": ["The gradients are for atoms at rest. Vzz is the tensor's principal value of largest size. A coupling is the size of eQVzz/h, for the isotope's tabulated quadrupole moment Q (Stone, IAEA, INDC(NDS)-0833, 2021). A site's number counts its element's sites in the structure's order.", "Our tests had no ²H, and no ¹⁴N in a molecule. Where water or a CH₃, NH₃ or NH₄ group turns, a measured coupling is an average, and can be far smaller."], "caution": "Some of these results are doubtful; see the notes after them.", "structure": {"cell": {"a": 3.506, "b": 7.533, "c": 9.324, "alpha": 87.4, "beta": 85.11, "gamma": 77.41}, "sites": [["C", "2i", 0.025, 0.3402, 0.4325], ["C", "2i", 0.1061, 0.6428, 0.4236], ["C", "2i", 0.1381, 0.4822, 0.3505], ["C", "2i", 0.3252, 0.1606, 0.943], ["C", "2i", 0.4003, 0.0024, 0.8649], ["H", "2i", 0.1835, 0.2908, 0.8971], ["H", "2i", 0.3174, 0.3475, 0.1716], ["H", "2i", 0.3209, 0.0041, 0.7552], ["O", "2i", 0.2736, 0.4738, 0.2116], ["N", "2i", 0.4253, 0.1572, 0.0782], ["F", "2i", 0.0368, 0.1816, 0.3696], ["F", "2i", 0.213, 0.7857, 0.3526]], "relaxed_in": "r²SCAN+rVV10", "starting_structure": "a measured one from the Crystallography Open Database"}, "values": {"sites": {"C1": {"Vzz_1e21_V_per_m2": 4.73, "asymmetry": 0.24}, "C2": {"Vzz_1e21_V_per_m2": 4.71, "asymmetry": 0.28}, "C3": {"Vzz_1e21_V_per_m2": -1.97, "asymmetry": 0.89}, "C4": {"Vzz_1e21_V_per_m2": 3.27, "asymmetry": 0.73}, "C5": {"Vzz_1e21_V_per_m2": 3.19, "asymmetry": 0.72}, "H1": {"Vzz_1e21_V_per_m2": 2.68, "asymmetry": 0.09, "isotope": "2H", "quadrupole_coupling_size_MHz": 0.185, "highest_NQR_line_MHz": 0.143}, "H2": {"Vzz_1e21_V_per_m2": 2.27, "asymmetry": 0.19, "isotope": "2H", "quadrupole_coupling_size_MHz": 0.157, "highest_NQR_line_MHz": 0.125}, "H3": {"Vzz_1e21_V_per_m2": 2.8, "asymmetry": 0.07, "isotope": "2H", "quadrupole_coupling_size_MHz": 0.194, "highest_NQR_line_MHz": 0.148}, "O": {"Vzz_1e21_V_per_m2": 15.9, "asymmetry": 0.57, "isotope": "17O", "quadrupole_coupling_size_MHz": 9.82, "highest_NQR_line_MHz": 2.79}, "N": {"Vzz_1e21_V_per_m2": -9.17, "asymmetry": 0.46, "Vzz_axis": "at 59° to its shortest bond (to C)", "isotope": "14N", "quadrupole_coupling_size_MHz": 4.53, "highest_NQR_line_MHz": 3.92}, "F1": {"Vzz_1e21_V_per_m2": 28.4, "asymmetry": 0.12}, "F2": {"Vzz_1e21_V_per_m2": 28.5, "asymmetry": 0.13}}}, "ground_state": {"method": "r²SCAN+rVV10", "program": "dft", "energy_above_hull_meV_per_atom": 352, "magnetic_order": "none"}, "notes_on_the_results": {"notes": ["By Löwdin's projections, N's p orbital along the axis of Vzz holds 1.56 electrons, and the two across it 1.14 each on average. These counts move charge from anions to cations, so they compare only between sites with like neighbours, and to about 0.03 electron. In our tests such counts followed large changes of a gradient, but not always those of about 10%.", "Where the asymmetry is near 1, Vzz's sign and axis say little.", "The remaining notes are on the crystal's structure and ground state.", "Its volume ends 8% smaller than in the measured structure from which it began. The calculation leaves out thermal and zero-point expansion.", "In our tests on crystals of molecules, so narrow a gap in r²SCAN+rVV10 was typically 25 to 40% narrower than HSE06's, which may itself be too narrow."]}, "run_times": {"this_property": ["r²SCAN+rVV10 single point with electric field gradients (24 atoms, 176 k-points): 10 s on 16 vCPUs (AMD EPYC).", "r²SCAN+rVV10 single point (24 atoms, 176 k-points): 15 s on 16 vCPUs (AMD EPYC).", "Together these used 6.7 vCPU-minutes."]}}